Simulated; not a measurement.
{"formula": "Cs2CrO4", "space_group": "Pnma", "property": "relaxed structure and ground state", "method": {"name": "vdW-DF2", "program": "VASP 6.6.1", "in_general": "The crystal is relaxed with density functional theory in VASP, a plane-wave PAW code, using vdW-DF2, a nonlocal van der Waals functional, with spin. DFT starts from a learned potential's guess (PET-MAD or PET-OMat) where that lies near the starting structure, and from the starting structure too where the guess goes far. A few collinear magnetic orders are tried wherever a moment survives, and the relaxation keeps the starting symmetry unless such an order lowers it. All this is at 0 K, for perfectly ordered crystals, without zero-point energy, spin–orbit coupling or a Hubbard U. VASP gives the energies, forces and stresses, and our own optimiser moves the atoms and the cell, with the stress corrected for the finite cutoff."}, "structure": {"cell": {"a": 8.567, "b": 6.454, "c": 11.45}, "sites": [["Cs", "4c", 0.0129, 0.25, 0.1985], ["Cs", "4c", 0.3288, 0.25, 0.9115], ["Cr", "4c", 0.266, 0.25, 0.5806], ["O", "4c", 0.2059, 0.25, 0.4404], ["O", "4c", 0.4616, 0.25, 0.5861], ["O", "8d", 0.1969, 0.0367, 0.6472]], "relaxed_in": "vdW-DF2", "starting_structure": "a measured one from the Crystallography Open Database", "before_relaxation": {"space_group": "Pnma", "cell": {"a": 8.363, "b": 6.226, "c": 11.135}, "sites": [["Cs", "4c", 0.019, 0.25, 0.2], ["Cs", "4c", 0.322, 0.25, 0.917], ["Cr", "4c", 0.242, 0.25, 0.583], ["O", "4c", 0.178, 0.25, 0.447], ["O", "4c", 0.433, 0.25, 0.583], ["O", "8d", 0.178, 0.039, 0.65]]}}, "values": {"volume_Å3_per_atom": 22.61, "density_g_per_cm3": 4.01, "formation_energy_eV_per_atom": -2.357, "band_gap_eV": 2.89, "least_direct_gap_eV": 2.89, "magnetic_order": "none"}, "measured": ["Measured at an unlisted temperature: a = 8.363 Å, b = 6.226 Å and c = 11.135 Å (Miller, Zeitschrift für Kristallographie, 1938; COD 1010443). Cells that old were often given in kX units, and so may be 0.2% too short. The relaxed volume is 9.2% larger. In the measured cell, the relaxed fractional coordinates put every atom within 0.25 Å of its measured place."], "notes_on_the_results": {"notes": ["Relaxed Cs₂CrO₄: space group Pnma, 28 atoms in the primitive cell, 22.61 Å³ per atom, 4.01 g/cm³", "Neighbours: Cs1 has 9 O at 3.07 to 3.48 Å. Cs2 has 10 O at 3.15 to 3.65 Å [1 more O at 3.90 Å]. Cr has 4 O (3 at 1.68 and 1 at 1.69 Å) [CrO₄ tetrahedron]. O1 has 1 Cr at 1.69 Å and 5 Cs (4 at 3.07 to 3.26 and 1 at 3.65 Å). O2 has 1 Cr at 1.68 Å and 4 Cs (1 at 3.15, 1 at 3.29 and 2 at 3.48 Å). O3 has 1 Cr at 1.68 Å and 5 Cs at 3.13 to 3.51 Å. The shortest Cs–Cr distance is 3.75 Å.", "DFT ends in this structure both from the starting structure and from a learned potential's guess.", "Formation energy: −2.357 eV per atom, from bcc Cs (space group Im-3m), antiferromagnetic bcc Cr (space group Im-3m) and O₂ molecules.", "Magnetism: no moments survive from a start with parallel spins.", "Band gap (vdW-DF2): 2.89 eV, direct, at Γ. The valence bands are as high at a point near k = (0, 0.27, 0), to within 0.01 eV. Here k is in the reciprocal axes of the conventional cell."]}, "run_times": {"this_calculation": ["The learned potential PET-OMat, first guess at the structure, which DFT may not use (28 atoms): 9 s on 4 vCPUs (AMD EPYC).", "VASP, vdW-DF2 single point, 3 runs (28 atoms): from 2.7 min (12 k-points, spin-polarised, light settings) to 4.9 min (36 k-points) on 32 vCPUs, summing to 11 min.", "The learned potential PET-OMat, finite-difference Hessian to precondition DFT's relaxation, 2 runs (28 atoms): 11 to 12 s each on 4 vCPUs (AMD EPYC).", "VASP, vdW-DF2 relaxation, 2 runs (28 atoms): 11 min (8 k-points, 7 steps) and 11 min (12 k-points, 9 steps) on 32 vCPUs.", "VASP, vdW-DF2 single point with band energies (28 atoms, 18 k-points, bands at 77 k-points): 19 min on 32 vCPUs (AMD EPYC).", "Together these used 27 vCPU-hours."]}}